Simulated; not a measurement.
{"formula": "Rb4CdU3O12", "space_group": "Im-3m", "property": "relaxed structure and formation energy", "method": {"name": "r²SCAN", "program": "dft", "known_error": "On compounds of Pa to Cm in our tests, with or without rVV10, it missed over 50 measured formation enthalpies by 0.07 to 0.08 eV per atom and 147 volumes by 2.2% on average. Its competing phases and elements may have used any of our builds. Put on one zero, their energies agreed within 0.13 meV per atom in nine of ten, but about one magnetic run in fifty ended in another state."}, "notes": ["A learned potential took the relaxation's first steps, and DFT finished it. No distortion of lower symmetry was looked for, except any that an order of spins or orbitals brings, so the crystal may be unstable against one.", "The values with spin–orbit coupling rest on a further run, with no atom moved. All the others leave it out. With Pa to Cm we haven't tested the coupling's effect on the formation energy against measurement, and it can differ much between functionals and between programs.", "The hull is built from a list of measured and predicted phases of these elements, in the same method. Most of those were relaxed by a learned potential and then loosely by DFT, which in a few left the potential's cell as it was.", "In our tests the cohesive energies of Th to Cm missed by up to 1 eV per atom.", "A label such as O1 counts that element's sites, in the structure's order.", "The formation energy is relative to bcc Rb, hcp Cd, α-U and O₂ molecules.", "Our list of phases has no other structure of this formula, so none was compared.", "Uranium has no stable isotope, so this crystal is radioactive.", "Where empty 5f levels set the gap, that in r²SCAN can be far narrower than a hybrid functional's, and we haven't tested it against measurement.", "With spin–orbit coupling a gap in r²SCAN is usually too narrow, so it needn't be nearer the real one than the gap without."], "caution": "Some of these results are doubtful; see the notes after them.", "structure": {"cell": {"a": 8.643}, "sites": [["Rb", "8c", 0.25, 0.25, 0.25], ["Cd", "2a", 0, 0, 0], ["U", "6b", 0, 0.5, 0.5], ["O", "12d", 0.25, 0, 0.5], ["O", "12e", 0.2736, 0, 0]], "relaxed_in": "r²SCAN", "before_relaxation": {"source": "a calculated one from the Alexandria database", "space_group": "Im-3m", "cell": {"a": 8.726}, "sites": [["Rb", "8c", 0.25, 0.25, 0.25], ["Cd", "2a", 0, 0, 0], ["U", "6b", 0, 0.5, 0.5], ["O", "12d", 0.25, 0, 0.5], ["O", "12e", 0.2742, 0, 0]]}}, "values": {"formation_energy_eV_per_atom": -2.819, "energy_above_hull_meV_per_atom": 0, "cohesive_energy_eV_per_atom": 5.55, "band_gap_eV": 2.19, "density_g_per_cm3": 7.0, "volume_Å3_per_atom": 16.14, "magnetic_order": "none", "formation_energy_with_spin_orbit_eV_per_atom": -2.853, "band_gap_with_spin_orbit_eV": 1.81, "dimensions_of_bonding": 3, "is_polar": false, "nearest_neighbours_Å": {"U–O": 1.96, "Cd–O": 2.36, "Rb–O": 3.06}, "neighbours": {"Rb": "12 O at 3.06 Å [RbO₁₂ cuboctahedron]", "Cd": "6 O at 2.36 Å [CdO₆ octahedron]", "U": "6 O (2 at 1.96 and 4 at 2.16 Å) [UO₆ octahedron, uneven bonds]", "O1": "2 U at 2.16 Å (180° apart) and 4 Rb at 3.06 Å", "O2": "1 U at 1.96 Å, 1 Cd at 2.36 Å and 4 Rb at 3.06 Å"}, "shortest_distances_of_other_pairs_Å": {"Rb–Cd": 3.74, "Rb–U": 3.74}, "lowest_mixture_of_other_formulas": [{"formula": "Rb2U2O7", "space_group": "Imma", "share_of_atoms": 0.55, "formation_energy_eV_per_atom": -3.064, "structure_is_by_analogy": true}, {"formula": "Rb2UO4", "space_group": "I4/mmm", "share_of_atoms": 0.35, "formation_energy_eV_per_atom": -2.842, "structure_is_from": "the Materials Project"}, {"formula": "CdO", "space_group": "Fm-3m", "share_of_atoms": 0.1, "formation_energy_eV_per_atom": -1.257, "structure_is_from": "the Materials Project"}], "energy_above_that_mixture_meV_per_atom": -13}, "notes_on_the_results": {"notes": ["Through its 6 O, Cd shares corners with 6 U. Through its 6 O, U shares corners with 2 Cd and 4 U (U–O–U 180°). That count leaves out Rb.", "The Rb₂U₂O₇ in the mixture lies 12 meV per atom below a measured form, which is in space group P2_1/c (COD 1529012).", "The relaxed crystal is itself among the listed phases, one from Alexandria.", "No moments survive from a start with parallel spins.", "Whether the band gap is direct is left open, since the calculated cell is nearly 4 copies of a smaller one, whose bands it folds together."]}, "run_times": {"relaxation_and_ground_state": ["The learned potential PET-OMat, first guess at the structure, which DFT may not use (20 atoms): 9 s on 4 vCPUs (Intel Xeon).", "r²SCAN single point, 3 runs (20 atoms): from 11 s (3×3×3 k-mesh) to 24 s (5×5×5 k-mesh) on 4 vCPUs (Intel Xeon), summing to 50 s.", "r²SCAN relaxation (20 atoms, 3×3×3 k-mesh, 5 steps): 54 s on 4 vCPUs (Intel Xeon).", "r²SCAN single point with band energies, 2 runs (20 atoms, 3×3×3 k-mesh): 17 s (bands at 17 k-points) and 20 s (bands at 21 k-points) on 4 vCPUs (Intel Xeon).", "r²SCAN+SOC single point with band energies, 2 runs (20 atoms, 3×3×3 k-mesh): 8 s (with a search for the band edges over many further k-points) and 12 s (bands at 8 k-points) on 16 vCPUs.", "Together these used 15 vCPU-minutes."]}}